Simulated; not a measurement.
{"formula": "LiSbF6", "space_group": "R-3", "property": "point defect", "of": {"defect": "interstitial H"}, "method": {"name": "DD-RSH-CAM supercell at one k-point, with the atoms held where r²SCAN left them after a search in PBEsol, and corrected for its size", "program": "Our DFT code for the hybrid's energies, with VASP 6.6.1 for the search and the defect's orbitals, our DFT code for the band gap and the permittivities, and pydefect 0.10.1 for the correction", "known_error": "Hydrogen's levels were 0.13 eV from measured ones on average in eight semiconductors, though in wide gaps it came out deep where a shallow state is also seen. Those checks against measurement, and any on this hybrid's levels in the notes, took its energies from VASP, and weren't repeated with our DFT code's, which are used here."}, "notes": ["Charges from +1 to −1 were calculated, in a supercell of 64 atoms whose images lie 10.2 Å apart. There, at one mean-value k-point, away from Γ, VASP relaxed ten defect structures with PBEsol, and then, with r²SCAN, the best at each charge that the defect held. A relaxation stops, often at its first step in the second functional, once it is predicted to gain under 4 meV more in the first or 8 meV in the second, and that gain is counted. One that runs out of steps may have up to 50 meV left. The size correction (after Kumagai and Oba) uses a static permittivity of 4.7 to 5.2 by axis.", "Only its likeliest places were calculated, so a lower one may have been missed. Only the nearest neighbours are listed, so longer bonds may be left out.", "The remaining notes are on the crystal's structure and ground state.", "The gap of a halide in r²SCAN is typically 25 to 35% too narrow, by our tests."], "caution": "Some of these results are doubtful; see the notes after them.", "values": {"host_band_gap_eV": 12.64, "stable_charges": [1, 0, -1], "transition_levels": [{"charges": "+1/0", "above_valence_band_eV": 9.68, "below_conduction_band_eV": 2.96}, {"charges": "0/-1", "above_valence_band_eV": 9.74, "below_conduction_band_eV": 2.9}]}, "structure": {"cell": {"a": 5.09, "c": 13.609}, "sites": [["Li", "3a", 0, 0, 0], ["Sb", "3b", 0, 0, 0.5], ["F", "18f", 0.0113, 0.3856, 0.2471]], "relaxed_in": "r²SCAN", "starting_structure": "a calculated one from the Materials Project"}, "ground_state": {"method": "r²SCAN", "program": "our DFT code", "energy_above_hull_meV_per_atom": 0, "magnetic_order": "none"}, "notes_on_the_results": {"notes": ["VASP then ran DD-RSH-CAM on four of the defect's structures and on the perfect cell, with the atoms held. Those are the states that were stable in r²SCAN or might become so, and the hybrid hasn't tested any other charge. The valence-band top is the perfect cell's highest level, moved by r²SCAN's step from its k-point to the true top, and the gap of 12.6 eV is DD-RSH-CAM's by our DFT code. These values leave out spin–orbit coupling, which hardly changes the ground state's gap. DD-RSH-CAM's share of exact exchange falls from 100% at short range to 49% at long range, which is the inverse of the crystal's electronic permittivity, and is half way between at 0.3 Å. Our DFT code then ran each of VASP's DD-RSH-CAM supercells again, with its own PAW files, starting from VASP's spins, and sought no other spin. The hybrid's energies and forces, the potentials for its size corrections and the perfect cell's levels are all our DFT code's. VASP's runs give only the shapes and heights of the defect's orbitals, which decide whether a state counts, and the atoms' shares of the spin.", "As the Fermi level rises through the gap, the defect's charge goes from +1 to 0, then −1. (+1/0) lies 9.68 eV above the valence-band top and 2.96 eV below the conduction-band bottom. (0/−1) lies 9.74 eV above the valence-band top and 2.90 eV below the conduction-band bottom.", "Counting from the valence-band top, the study from r²SCAN's energies, in HSE06's gap of 7.8 eV, has (+1/0) at 5.88 eV; (0/−1) at 6.33 eV. That puts (+1/0) 1.88 eV and (0/−1) 1.43 eV below HSE06's conduction-band bottom.", "At a charge of +1, it has 2 F at 1.14 to 1.18 Å. At a charge of 0, with one unpaired electron and 41% of the atoms' spin on one Sb, it has 1 F at 0.98 Å. At a charge of −1, it has 1 F at 0.97 Å, and one F atom has moved 0.8 Å off its site.", "At a charge of −1, DD-RSH-CAM leaves a force of 1.7 eV/Å, net of any in the perfect cell, on an atom, so that state might gain up to some tenths of an eV by relaxing.", "In r²SCAN the lowest state at a charge of −1 came from the proton's own structure, and lies 0.52 eV below the best from the other starting structures.", "The charge 0 is stable by only 0.03 eV, which is within this method's error, so it may not be stable at all. In the study in r²SCAN, the last electron at a charge of −1 is bound hardly more deeply, if at all, than one that traps itself in the perfect crystal, which gains 1.34 eV with its self-interaction avoided. So it may belong or pass to the host, and that charge may not be stable. In our tests on seven alkali halides, DD-RSH-CAM's gap was within 0.45 eV of the measured one in five, and 0.8 and 1.3 eV too wide in the two fluorides. So this gap may be too wide, and levels may lie nearer one edge or both than is given.", "The remaining notes are on the crystal's structure and ground state.", "Learned potentials relaxed some other structures of this formula and put them higher, and DFT didn't calculate them, so one may still be lower."]}, "run_times": {"this_property": ["Our DFT code, r²SCAN DFPT permittivity and Born charges with their ground state (8 atoms, 98 k-points, further k-points of its own for the field's response): 9 s on 16 vCPUs (AMD EPYC).", "Our DFT code, RPA@r²SCAN dielectric matrix at one q-point with its ground state (8 atoms, 9 k-points, 913 empty bands, 150 eV screening cutoff): 10 s on 16 vCPUs (Intel Xeon).", "Our DFT code, DD-RSH-CAM single point (8 atoms, 4×4×4 k-mesh): 32 s on 16 vCPUs (Intel Xeon).", "Our DFT code, DD-RSH-CAM's screened stand-in single point with band energies (8 atoms, 4×4×4 k-mesh, bands at 1 k-point): 19 s on 16 vCPUs (AMD EPYC).", "Our DFT code, r²SCAN single point (8 atoms, 98 k-points): 5 s on 4 vCPUs (AMD EPYC).", "Our DFT code, HSE06 single point with band energies (8 atoms, 4×4×4 k-mesh, bands at 1 k-point): 11 s on 16 vCPUs (AMD EPYC).", "Our DFT code, r²SCAN single point with band energies (8 atoms, 6×6×6 k-mesh, bands at 4 k-points): 4 s on 4 vCPUs (AMD EPYC).", "Our DFT code, r²SCAN DFPT Γ-point phonons, permittivity and Born charges with their ground state (8 atoms, 98 k-points, further k-points of its own for the field's response): 11 s on 16 vCPUs (AMD EPYC).", "pydefect, finite-size charge corrections, 17 runs: 2 to 3 s each on 4 vCPUs (AMD EPYC), summing to 38 s.", "Our DFT code, DD-RSH-CAM single point of a supercell, 5 runs (1 k-point): from 1.7 min (65 atoms) to 7.6 min (65 atoms, spin-polarised) on 4 vCPUs (Intel Xeon), summing to 20 min.", "Its runs, timed or not, include those on the perfect crystal, and the semilocal search for the defect's structures."]}}